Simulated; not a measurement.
{"film": "amorphous In–Ga–Zn oxide (In:Ga:Zn = 3:2:1)", "defect": "one added H", "method": "Plane-wave PAW DFT in VASP 6.6.1, with the potentials In_d, Ga_d_GW, Zn, O and H, at 450 eV, in a periodic amorphous cell of about 72 metal atoms, made self-consistent at the one k-point (¼, ¼, ¼). Each run begins with a rough one in PBEsol, which in a charged cell gives a BRMIX warning, as it starts from neutral atoms. Every run is a single point at a structure that r²SCAN relaxed in our DFT code, in a cell that a learned potential had quenched. A defect's structure is a minimum from a search about one site. It needn't be the lowest there, nor its charge the stable one. The cell has one defect for about 100 O, and a uniform background cancels any charge. Its O are matched to the perfect film's by the least movement, which also names any vacant site, and a distance from the defect is from the nearest of that site and its H. r²SCAN and LAK are meta-GGAs, and HSE06 is a screened hybrid. A shift is a core electron's binding energy, as XPS sees it, less its element's mean in the perfect cell. An initial-state shift has no hole, and is that of the depth of r²SCAN's 1s level, for the metals too. A shift with the hole comes from the cost in total energy of taking an electron from one atom's O 1s, In 3d, Ga 2p or Zn 2p shell and out of the cell, while the valence electrons relax, without spin, and the atoms and the other core electrons are held. That cost less the 1s level's depth is set against its mean over eight O, or two atoms of that metal, drawn at random from the perfect cell, and the difference is added to the initial-state shift. A defect's cell is aligned with the perfect one on the levels of the half of the atoms that lie furthest from the defect. The atoms described are any hydroxyl's O, the nearest metal to any H on metal and, where electrons are trapped, the nearby metal or pair of metals whose spheres gain most s electrons in r²SCAN. Beside an H, those must also match the metals that hold the electrons in our DFT code. If that leaves no O or no metal, the most changed one is added, which is that within 4 Å whose 1s level the defect moves most, up or down. In, Ga and Zn count as bonded to O within 2.65, 2.35 and 2.5 Å, and to H within 2.45, 2.2 and 2.25, and H to O within 1.3.", "film's_making": "The film is modelled by 8 cubic, periodic and stoichiometric cells of 174 atoms, with no surface and no hydrogen of their own. A learned potential cooled each from a melt, at 10 K/ps from 1,900 to 700 K, at no pressure. r²SCAN relaxed the cells to zero pressure, though a cube keeps a shear stress of about 1 GPa, and aged them: it put a vacancy (neutral, and +2) or a proton at each O, or a hydride beside each metal atom, relaxed, undid that and relaxed again, and kept any form that was over 0.04 eV lower with no O–O or metal–metal bond. A wider search can still find lower ones. A sputtered or ALD film isn't made so, and its structure may differ.", "known_errors": "An initial-state shift can have the wrong sign beside a defect: in our first 450 or so defects, r²SCAN's hole added 0.4 to 1.0 eV at a hydroxyl, and took 0.3 to 1.0 eV from a metal with trapped electrons, 0.2 ± 0.1 from a hydride's metal and 0.1 ± 0.2 from an O beside a vacancy. Beside a charged defect that was alone, with no free carriers, the shifts would be roughly 0.2 eV higher for each positive charge and lower for each negative one, which can be 100% of them, and that isn't added. The few drawn atoms leave the zero of the shifts with a hole unsure by about 0.04 eV, or 8% of a shift of 0.5 eV. In five defects' cells, a cutoff of 600 eV or four k-points moved r²SCAN's shifts by at most 0.01 eV, or 2% of their mean size. Between gases, such shifts were within about 5% of those of PySCF with all electrons, though each metal had only two or three gases. No larger cell was tried, and no second code has repeated a film.", "lab_check": "Against hydroxyls' measured O 1s shifts in eight crystalline hydroxides and oxyhydroxides, r²SCAN's were 14% (0.16 eV) off on average, mostly too small, which passes our bar of 25%. LAK's and HSE06's were 12% off. In amorphous InGaZnO₄, ZnGa₂O₄ and ZnAl₂O₄, seven separations of O 1s from a metal's line, less the same in that metal's own oxide, were 92% (0.23 eV) off in r²SCAN, which misses that bar, though the sources themselves scatter by 0.1 to 0.3 eV. The shifts of metal–metal bonds in GaSe and InSe had the right sign and were 33% too small, but are too few for a test. No shift at a vacancy or a hydride was checked.", "series": "XPS shifts: added H atoms in amorphous In–Ga–Zn oxide (In:Ga:Zn = 3:2:1)", "cell": {"name": "cell 4, site 122", "atoms_with_no_defect": "In36 Ga24 Zn12 O102", "side_Å": 13.03, "film's_density_g/cm³": 6.15}, "charge": "+1", "hydrogen_is": "a hydroxyl", "atoms_within_4_Å_of_the_defect_or_described_below,_by_their_numbers_in_this_cell,_xyz_in_Å": "H 174: 0.00 0.00 0.00; O 80: -0.69 0.53 0.49; O 150: 1.35 -0.78 -0.66; Ga 59: -1.88 -0.61 1.49; O 122: -0.10 0.73 -2.44; In 19: -1.49 1.78 -1.08; Ga 47: 2.52 -0.12 0.63; O 155: -0.54 -1.87 1.79; O 88: -1.01 -2.10 -1.34; In 32: 0.68 -2.66 -0.01; O 127: 2.19 1.67 0.07; In 26: 0.72 2.35 1.37; O 74: 1.66 0.50 2.32; Ga 46: 1.60 -0.31 -2.44; O 91: -0.22 3.17 -0.33; O 85: 2.28 -1.98 1.52; In 12: -1.48 -0.89 -2.96; In 28: 1.00 -1.44 3.17; O 90: -3.51 -0.86 0.70; O 146: -3.03 0.39 -2.10; O 121: -2.28 0.46 2.92; O 159: -3.21 2.18 0.14", "atoms": [{"line": "O 1s of atom 80", "is": "a hydroxyl's O", "neighbours_(and_how_many_O_each_metal_has)": "Ga at 1.92 Å (4 O), In at 2.17 Å (6 O), In at 2.46 Å (6 O); H at 0.998 Å", "from_the_defect_Å": 1.0, "in_the_perfect_film": "Ga at 1.82 Å (4 O), In at 2.09 Å (6 O), In at 2.14 Å (6 O)", "moved_from_there_Å": 0.31, "initial-state_shift_in_r²SCAN_eV": 0.82, "of_which_the_change_from_the_perfect_film_eV": 1.45, "shift_with_the_hole_eV": {"r²SCAN": 1.46, "LAK": 1.57, "HSE06": 1.46}}, {"line": "Ga 2p of atom 59", "is": "the most changed metal within 4 Å", "neighbours": "O at 1.83, 1.83, 1.86 and 1.92 Å; nearest metal Zn at 2.90 Å", "from_the_defect_Å": 2.47, "in_the_perfect_film": "O at 1.82, 1.84, 1.86 and 1.87 Å; nearest metal Zn at 2.87 Å", "moved_from_there_Å": 0.22, "initial-state_shift_in_r²SCAN_eV": -0.11, "of_which_the_change_from_the_perfect_film_eV": 0.42, "shift_with_the_hole_eV": {"r²SCAN": -0.07, "LAK": -0.08, "HSE06": -0.07}}], "other_atoms_within_4_Å": {"columns": "the atom (and its neighbours), its distance from the defect in Å, its initial-state shift in r²SCAN, and the change in that from the perfect film, in eV", "rows": ["O 150 (InGa2) 1.69 -0.09 -0.04", "O 122 (In3Ga) 2.55 -0.11 -0.05", "In 19 (6 O) 2.56 -0.51 0.17", "Ga 47 (5 O, was 4 O) 2.61 -0.18 0.00", "O 155 (In3Ga) 2.64 0.52 0.15", "O 88 (In2Ga) 2.69 -0.60 0.03", "In 32 (6 O) 2.74 -0.07 0.12", "O 127 (InGa2) 2.76 -0.87 -0.28", "In 26 (6 O) 2.81 -0.30 0.10", "O 74 (In3Ga) 2.90 0.49 -0.19", "Ga 46 (5 O) 2.93 -0.08 -0.06", "O 91 (In3) 3.19 -0.94 0.22", "O 85 (In2GaZn, was In3Zn) 3.38 0.07 0.26", "In 12 (6 O) 3.43 -0.23 -0.03", "In 28 (5 O) 3.63 0.36 0.10", "O 90 (InGaZn, was InGaZn2) 3.68 -0.18 -0.04", "O 146 (In3Ga) 3.70 0.18 0.00", "O 121 (GaZn2) 3.73 -0.21 0.21", "O 159 (In3Zn) 3.88 -0.39 0.06"]}, "initial-state_shifts_in_r²SCAN_of_the_cell's_101_O_other_than_a_hydroxyl's": {"mean_change_from_the_perfect_film_of_the_12_within_4_Å_eV": 0.03, "greatest_eV": {"here": 0.9, "at_the_same_sites_in_the_perfect_film": 0.91}, "number_over_+0.8_eV": {"here": 1, "at_the_same_sites_in_the_perfect_film": 1}}, "rough_addition_to_the_shifts_beside_the_defect_if_it_were_alone,_with_no_background_or_free_carriers,_as_a_point_charge_in_the_film's_calculated_static_permittivity_eV": 0.18, "mean_seconds_for_one_hole_on_16_vCPUs,_with_the_last_two_starting_from_r²SCAN's_orbitals": {"the start in PBEsol": 255, "r²SCAN": 364, "LAK": 424, "HSE06": 2592}, "run_times": ["r²SCAN ground state, with core levels and field gradients, in VASP, 2 runs (174 to 175 atoms): 546 to 548 s each on 16 vCPUs (AMD EPYC).", "single points with a core hole in r²SCAN, then LAK, then HSE06, in VASP, 2 runs (175 atoms): 3,382 to 3,889 s each on 16 vCPUs (AMD EPYC, Intel Xeon).", "LAK ground state, with core levels and field gradients, in VASP (175 atoms): 628 s on 16 vCPUs (AMD EPYC).", "HSE06 ground state, with core levels and field gradients, in VASP (175 atoms): 3,050 s on 16 vCPUs (AMD EPYC)."]}